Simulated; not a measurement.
{"property": "binding energies and charge levels of a defect pair", "host": "rock-salt MgO", "formula": "MgO", "space_group": "Fm-3m", "defect": "Sc on a site of Mg next to Sc on a site of Mg", "symbol": "Sc_Mg–Sc_Mg", "method": "The defects' values and the gaps are calculated by DFT, and not measured. The main ones are the hybrid HSE06's, with PBE0's and r²SCAN's beside them where those were obtained. The program is the DFT code, a plane-wave PAW code, at 420 eV, with one mean-value k-point in each supercell. In every functional the cell is held at r²SCAN's lattice, and the host's sites and the distances between them are r²SCAN's. At each charge r²SCAN relaxed many starts in the small cell (sites, bonds made or broken, spins and random moves), and the best of those in the main cell. HSE06 then relaxed the best few at the charges that might be stable, with further starts where a carrier might settle on one atom. PBE0, whose gap is wider, relaxed HSE06's lowest states again. Charged cells have Kumagai and Oba's correction (Phys. Rev. B 89, 195205), by our own code, with the static permittivity. Band edges are the perfect crystal's in the same functional, a hybrid's from a coarse mesh plus r²SCAN's change to a fine one, and they aren't shifted to the measured gap. As a check of the size, r²SCAN's lowest structures were relaxed again in the large cell. There is no spin–orbit coupling, dispersion term or vibrational energy. Each run's spin is collinear and fixed. Open shells with no net spin were tried only on dangling bonds in a covalent crystal, or where some moments had turned over by themselves. Holes on separate anions were mostly tried only with parallel spins, so their net spin is undecided.", "known_error": "Against 60 measured levels of pairs, most of them in Si and none a deep one in an oxide, this method's HSE06 missed by 0.09 eV on average and by at most 0.42, so close levels or spins may be in the wrong order, and 14 of the 60 came out metastable or at or beyond a band's edge. Against 18 measured binding energies HSE06 missed by 0.21 eV on average and by at most 0.74, nearly always binding too strongly. Other functionals' values weren't checked against measurements. Levels in wide-gap oxides and nitrides are probably less sure, since they move with the share of exact exchange. The large cell moved about 95% of r²SCAN's levels and bindings by 0.09 eV or less, though it tends to move a layered host's further. Searching 61 defects again, with three times the random moves, found a lower state in HSE06 for 5 of them, by 0.2 to 0.5 eV, and at 7 of 183 stable charges.", "definitions": "The two parts are nearest neighbours of their kinds of site, and an interstitial lies beside its partner or on an atom beside it. A binding energy is the separate parts' energy less the pair's, so it's positive where they attract. At a fixed charge the parts share it in the cheapest way that their counted states allow, which may leave a hole (h⁺) or an electron (e⁻) to the crystal. At a given Fermi level each has its own stable charge, and electrons come and go at that level. A neutral defect is the lowest of its neutral state and its charged ones with their carriers given to the crystal, at the band's edge or self-trapped. Each charge has the lowest sites, shape and spin that were found for it, so a level may join states on unlike sites. Levels are thermodynamic. Stable charges, structures and unlabelled values are HSE06's. A level at or just beyond an edge is of a localised state, and may lie inside the real gap, above all where HSE06's is too narrow. Another functional's values are for the same charges, from its own valence band, and may lie outside its own gap. They're left out where no such state was obtained in it, or its lowest isn't counted. A state isn't counted if a carrier has over 30% of its weight spread on the far half of the atoms, so shallow, hydrogen-like levels are missing, and such a donor or acceptor shows as charged across the gap. Nor is one in which the host breaks down at an extreme charge, by joining its anions with more holes than the parts bring or by further atoms leaving their sites, though most that have a milder charge's shape do count, as do most pairs with v_O at +2. Such states weren't searched in full. A state's energy is its cell's less the perfect cell's, with its electrons exchanged at the valence band's top and no reservoir for its atoms. Its nearest atoms are in Å from its middle. An atom's moment is the spin in its share of the cell, which can be a neighbour's dangling bond's. A small v is a vacancy.", "notes_with_values_in_HSE06_unless_they_name_another_method": [], "band_gap_eV": {"HSE06": 6.54, "PBE0": 7.28, "r2SCAN": 5.68}, "binding_energies": {"at_fixed_charge": [{"reaction": "Sc_Mg(+1) + Sc_Mg(+1) → Sc_Mg–Sc_Mg(+2)", "binding_eV": {"HSE06": -0.49, "PBE0": -0.5, "r2SCAN": -0.49, "r2SCAN_in_the_large_cell": -0.47}}, {"reaction": "Sc_Mg(0) + Sc_Mg(+1) → Sc_Mg–Sc_Mg(+1)", "binding_eV": {"HSE06": 0.66, "PBE0": 0.65, "r2SCAN": 0.84, "r2SCAN_in_the_large_cell": 0.84}}, {"reaction": "Sc_Mg(0) + Sc_Mg(0) → Sc_Mg–Sc_Mg(0)", "binding_eV": {"HSE06": 0.87, "PBE0": 0.86, "r2SCAN": 1.25, "r2SCAN_in_the_large_cell": 1.25}}], "by_fermi_level_in_HSE06": [{"fermi_level": "the valence band's top", "reaction": "Sc_Mg(+1) + Sc_Mg(+1) → Sc_Mg–Sc_Mg(+2)", "binding_eV": {"HSE06": -0.49}}, {"fermi_level": "mid-gap", "reaction": "Sc_Mg(+1) + Sc_Mg(+1) → Sc_Mg–Sc_Mg(+2)", "binding_eV": {"HSE06": -0.49}}, {"fermi_level": "the conduction band's bottom", "reaction": "Sc_Mg(0) + Sc_Mg(0) → Sc_Mg–Sc_Mg(0)", "binding_eV": {"HSE06": 0.87}}], "between_neutral_defects_in_HSE06": {"binding_eV": {"HSE06": 0.87}, "with_their_carriers_in_the_crystal": []}, "further_apart_in_r2SCAN": {"charge": 2, "about": "Some pairings beyond nearest neighbours, on the nearest pair's kinds of site, each relaxed once at its spin, with no search. A negative energy means that it's bound more strongly.", "pairings": [{"sites_apart_Å": 4.21, "energy_above_the_nearest_pair_eV": {"r2SCAN": -0.1}}]}}, "stable_charges_in_HSE06": [2, 1, 0], "charge_transition_levels": [{"transition": "(+2/+1)", "above_valence_band_eV": {"HSE06": 5.12, "PBE0": 5.51, "r2SCAN": 4.22, "r2SCAN_in_the_large_cell": 4.24}, "below_conduction_band_in_HSE06_eV": 1.42}, {"transition": "(+1/0)", "above_valence_band_eV": {"HSE06": 6.06, "PBE0": 6.45, "r2SCAN": 5.15, "r2SCAN_in_the_large_cell": 5.15}, "below_conduction_band_in_HSE06_eV": 0.49}], "parts_alone": {"Sc_Mg": {"stable_charges_in_HSE06": [1, 0], "charge_transition_levels": [{"transition": "(+1/0)", "above_valence_band_eV": {"HSE06": 6.27, "PBE0": 6.65, "r2SCAN": 5.56, "r2SCAN_in_the_large_cell": 5.56}, "below_conduction_band_in_HSE06_eV": 0.27}]}}, "states": [{"method": "HSE06", "charge": 2, "stable_for_fermi_levels_eV": [0.0, 5.12], "net_spin_μB": 0, "structure": "One Sc lies on a 6-fold site of Mg, with 6 O at 2.06 to 2.13 Å. One Sc lies on a 6-fold site of Mg, with 6 O at 2.06 to 2.13 Å. Those two atoms are 3.08 Å apart.", "energy_eV": {"HSE06": -433.385}, "of_which_Kumagai_Oba_correction_eV": 1.034, "nearest_atoms": ["Sc 0.00 -1.09 1.09", "Sc 0.00 1.09 -1.09", "O 0.00 -3.15 1.05", "O 0.00 -1.05 3.15", "O 0.00 3.15 -1.05", "O 0.00 1.05 -3.15", "O -2.09 1.05 -1.05", "O 2.09 -1.05 1.05", "O -2.09 -1.05 1.04", "O 2.09 1.05 -1.05", "O 0.00 1.04 1.04", "O 0.00 -1.04 -1.04"]}, {"method": "HSE06", "charge": 1, "stable_for_fermi_levels_eV": [5.12, 6.06], "net_spin_μB": 1, "structure": "One Sc lies on a 6-fold site of Mg, with 6 O at 2.11 to 2.17 Å. One Sc lies on a 6-fold site of Mg, with 6 O at 2.11 to 2.17 Å. Those two atoms are 2.86 Å apart. Its largest moments, in μB, are 0.39 on Sc and 0.39 on Sc.", "energy_eV": {"HSE06": -428.267}, "of_which_Kumagai_Oba_correction_eV": 0.333, "nearest_atoms": ["Sc -1.01 -1.01 0.00", "Sc 1.01 1.01 0.00", "O 1.04 1.04 -2.11", "O -1.04 -1.04 2.11", "O -1.04 -1.04 -2.11", "O 1.04 1.04 2.11", "O 1.14 -1.14 0.00", "O -1.14 1.14 0.00", "O 3.18 1.05 0.00", "O -3.18 -1.05 0.00", "O -1.04 -3.18 0.00", "O 1.04 3.18 0.00"]}, {"method": "HSE06", "charge": 0, "stable_for_fermi_levels_eV": [6.06, 6.54], "net_spin_μB": 2, "structure": "One Sc lies on a 6-fold site of Mg, with 6 O at 2.16 to 2.25 Å and 1 Sc at 2.67 Å. One Sc lies on a 6-fold site of Mg, with 6 O at 2.16 to 2.25 Å and 1 Sc at 2.67 Å. Those two atoms are 2.67 Å apart. Its largest moments, in μB, are 0.74 on Sc and 0.74 on Sc.", "energy_eV": {"HSE06": -422.212}, "of_which_Kumagai_Oba_correction_eV": 0, "nearest_atoms": ["Sc -0.94 -0.94 0.00", "Sc 0.94 0.94 0.00", "O 1.21 -1.21 0.00", "O -1.21 1.21 0.00", "O 1.06 1.06 2.17", "O -1.06 -1.06 -2.17", "O 1.06 1.06 -2.17", "O -1.06 -1.06 2.17", "O -3.19 -1.03 0.00", "O 3.19 1.03 0.00", "O -1.03 -3.19 0.00", "O 1.03 3.19 0.00"]}], "search": {"charges_tried": [-2, -1, 0, 1, 2], "r2SCAN_relaxations_in_the_small_cell": 207, "r2SCAN_relaxations_in_the_main_cell": 17, "HSE06_relaxations": 3}, "host_crystal": {"lattice": "relaxed in r²SCAN", "primitive_cell_Å": ["2.1022 -2.1022 0.0000", "-2.1022 0.0000 -2.1022", "2.1022 2.1022 0.0000"], "atoms_Å": ["Mg 0.0000 0.0000 0.0000", "O 2.1022 0.0000 0.0000"], "static_permittivity_in_r2SCAN_xx_yy_zz": [9.8, 9.8, 9.8], "supercells": {"small": {"atoms": 78, "nearest_image_Å": 9.9}, "main": {"atoms": 160, "nearest_image_Å": 12.6, "matrix": [[1, 4, 5], [-1, -2, 3], [3, -2, -1]], "k_point": [0.23, -0.23, -0.25]}, "large": {"atoms": 350, "nearest_image_Å": 16}}}, "run_times": ["search of many r²SCAN relaxations, four at a time, in the small cell, 7 runs (78 atoms): 421 to 1,111 s each on 16 vCPUs (AMD EPYC).", "r²SCAN relaxation, in the main cell, 19 runs: 43 to 331 s each on 8 vCPUs (AMD EPYC, Intel Xeon).", "HSE06 band edges, in the primitive cell (2 atoms): 10 s on 32 vCPUs (AMD EPYC).", "r²SCAN band edges, in the primitive cell, 2 runs (2 atoms): 6 to 21 s each on 32 vCPUs (AMD EPYC).", "HSE06 relaxation, in the main cell, 4 runs: 5 to 9 s each on one H100.", "r²SCAN relaxation, in the large cell, 4 runs: 6 to 8 s each on one H100.", "PBE0 relaxation, in the main cell, 4 runs: 5 to 9 s each on one H100.", "PBE0 band edges, in the primitive cell (2 atoms): 7 s on 32 vCPUs (AMD EPYC)."]}